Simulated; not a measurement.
{"formula": "Sc2S3", "space_group": "P-1", "property": "point defect", "of": {"defect": "Hf on Sc's site", "site": ["Sc", "2i", 0.3329, 0.8409, 0.4778]}, "method": {"name": "r²SCAN supercell at one k-point, searched from several starting structures in PBEsol, corrected for its size, and set against HSE06's band edges", "program": "VASP 6.6.1, with our DFT code for the band edges and the permittivity, and pydefect 0.10.1 for the correction"}, "notes": ["Only the nearest neighbours are listed, so longer bonds may be left out.", "The remaining notes are on the crystal's structure and ground state.", "The gap in r²SCAN is typically 20 to 30% too narrow, by our tests."], "caution": "Some of these results are doubtful; see the notes after them.", "structure": {"cell": {"a": 6.41, "b": 6.409, "c": 12.266, "alpha": 79.98, "beta": 85.02, "gamma": 60.04}, "sites": [["Sc", "1a", 0, 0, 0], ["Sc", "1g", 0, 0.5, 0.5], ["Sc", "2i", 0.3324, 0.3327, 0], ["Sc", "2i", 0.3329, 0.8409, 0.4778], ["Sc", "2i", 0.3349, 0.7474, 0.7531], ["S", "2i", 0.0086, 0.7069, 0.8806], ["S", "2i", 0.0258, 0.1134, 0.6186], ["S", "2i", 0.3214, 0.4858, 0.6185], ["S", "2i", 0.3335, 0.0309, 0.8806], ["S", "2i", 0.343, 0.6171, 0.1213], ["S", "2i", 0.3467, 0.218, 0.3815]], "relaxed_in": "r²SCAN", "starting_structure": "a guess, made by putting other elements into another crystal's structure, and relaxing or resizing it with learned potentials"}, "values": {"host_band_gap_eV": 2.23, "stable_charges": [1, 0], "transition_levels": [{"charges": "+1/0", "above_valence_band_eV": 2.19, "below_conduction_band_eV": 0.04, "kind": "shallow donor"}], "formation_energy_with_fermi_level_at_valence_band_top_eV": {"+1": -1.85, "0": 0.35}, "formation_energy_with_fermi_level_in_mid_gap_eV": -0.73, "growth_for_these_energies": {"favours_the_defect": "most", "chemical_potentials_from_elements_at_0_K_eV": {"Hf": -1.95, "Sc": -2.86}, "in_equilibrium_with": ["solid HfS₂ from the Materials Project", "solid Sc₃S₄ (structure by analogy)"]}}, "ground_state": {"method": "r²SCAN", "program": "our DFT code", "energy_above_hull_meV_per_atom": 12, "magnetic_order": "none"}, "notes_on_the_results": {"notes": ["Charges from +1 to −1 were calculated, in a supercell of 60 atoms whose images lie 11.1 Å apart. There, at one mean-value k-point, away from Γ, VASP relaxed twelve defect structures with PBEsol, and then, with r²SCAN, the best at each charge that the defect held. A relaxation stops, often at its first step in the second functional, once it is predicted to gain under 4 meV more in the first or 8 meV in the second, and that gain is counted. One that runs out of steps may have up to 50 meV left. The size correction (after Kumagai and Oba) uses a static permittivity of 19 to 20 by axis. Of three sites it is on the one that is lowest at a charge of +1, by 0.18 and 0.22 eV in PBEsol. Its other charges were started only there, and on another site its levels may differ. Of the five sites that Sc has, only three were calculated.", "Aligned by the mean electrostatic potential, HSE06's valence-band top lies 0.30 eV below r²SCAN's, and its conduction-band bottom 0.32 eV above r²SCAN's, whose gap is 1.61 eV with the supercell's settings. Unless it is said below, a deep level stays put while those edges move, so its depth changes by that edge's shift.", "The level (+1/0) is shallow: no deeper state of its electron was found by a search that began in PBEsol, and a hydrogen-like model with a calculated band mass of 1.1 free-electron masses binds it by roughly 0.039 eV.", "At a charge of +1, it has 6 S at 2.50 to 2.60 Å, where Sc had 6 S at 2.54 to 2.64 Å.", "Where Hf has a partly filled d or f shell, its levels are less sure, since r²SCAN misplaces such a shell. At a charge of −1 the extra electrons spread widely from each of the search's usual starting structures that settled in PBEsol, whose conduction band lies too low. So four distorted starting structures were relaxed again at a k-point where that band lies 0.07 eV higher. None gave a settled structure with those electrons localised in the gap. A DX centre isn't ruled out.", "With the Fermi level less than 1.85 eV above the valence-band top its energy is below zero, so it would form until it had pushed the Fermi level back.", "The remaining notes are on the crystal's structure and ground state.", "The crystal lies 12 meV per atom above another structure of this formula, one from the Materials Project in space group Fddd."], "on_the_method": {"known_error": "Twenty donors' levels were 0.15 eV from measured ones on average, but the seven deeper than 0.1 eV were 0.4 off and the worst 1.4; formation energies were 0.5 eV off for Schottky and Frenkel pairs, nearly all in halides, and a like calculation of neutral oxygen vacancies was 0.8 eV off."}}, "run_times": {"this_property": ["Our DFT code, r²SCAN single point (20 atoms, 24 k-points): 12 s on 4 vCPUs (AMD EPYC).", "Our DFT code, HSE06 single point with band energies (20 atoms, 30 k-points, bands at 5 k-points): 3.9 min on 32 vCPUs (AMD EPYC).", "Our DFT code, r²SCAN single point with band energies (20 atoms, 60 k-points, bands at 4 k-points): 14 s on 16 vCPUs (AMD EPYC).", "Our DFT code, r²SCAN DFPT Γ-point phonons, permittivity and Born charges with their ground state (20 atoms, 40 k-points, further k-points of its own for the field's response): 1.8 min on 16 vCPUs (AMD EPYC).", "pydefect, finite-size charge corrections, 11 runs: 2 to 3 s each on 4 vCPUs (AMD EPYC), summing to 26 s.", "Its runs, timed or not, include those on the perfect crystal, and any on an element, but not those behind its hull of competing phases."]}}